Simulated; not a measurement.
{"formula": "Mg5Au2Ga", "space_group": "Pbam", "property": "orbital make-up of the electronic states", "method": {"name": "r²SCAN, with Löwdin's projections of the states", "program": "our DFT code", "known_error": "In our tests on 61 crystals, our DFT code and VASP agreed within 0.05 eV on a centre and 1 point on a share nine times in ten, but another choice of orbitals often changes a share by 10 to 60% of itself, and typically moves a centre by 0.1 eV, or by 0.3 for an early metal's d and 0.7 for a metal's p."}, "notes": ["Our DFT code projects the states on free atoms' orbitals, made orthogonal by Löwdin's method, and our own script averages over energy, so counts and shares are approximate.", "A shell's centre is the mean energy of the middle 80% of its filled states, over all its element's atoms, and its marks are the means around their 10% and 90% points. Its count includes its share of the bonds, so a formally empty shell has one too.", "Energies are from the Fermi level, and states are counted down to −12 eV, or −17 for Ga 4s and Ga 4p. A shell may have gaps between its marks, so its centre is a mean and needn't be a level. Weight in a distant band can pull a mark far out, and the centre too.", "Densities of states are of both spins, and are converged to about 5%, except beside narrow peaks and in dips. Those at the Fermi level are averaged over about 0.1 eV, so beside a steep edge they take in its tail.", "These states are calculated without spin–orbit coupling, which would split Au 5d."], "caution": "Some of these results are doubtful; see the notes after them.", "structure": {"cell": {"a": 5.889, "b": 11.294, "c": 4.457}, "sites": [["Mg", "2a", 0, 0, 0], ["Mg", "4g", 0.1146, 0.2648, 0], ["Mg", "4h", 0.1716, 0.6099, 0.5], ["Au", "4h", 0.1411, 0.8601, 0.5], ["Ga", "2c", 0, 0.5, 0]], "relaxed_in": "r²SCAN", "starting_structure": "a calculated one from the Alexandria database"}, "values": {"filled_shells": {"Au 5d": {"electrons_per_atom": 9.8, "centre_eV": -5.09, "lower_mark_eV": -5.7, "upper_mark_eV": -4.3}, "Ga 4s": {"electrons_per_atom": 1.7, "centre_eV": -6.41, "lower_mark_eV": -8.6, "upper_mark_eV": -2.2}, "Ga 4p": {"electrons_per_atom": 3.7, "centre_eV": -2.63, "lower_mark_eV": -6.0, "upper_mark_eV": -0.6}}, "states_at_the_fermi_level_per_eV_per_atom": 0.24, "mean_states_per_eV_per_atom_in_ranges_from_the_fermi_level": {"−1.5 to 0 eV": 0.31, "−0.3 to 0 eV": 0.26, "0 to 0.3 eV": 0.24, "0 to 1.5 eV": 0.29}, "shares_at_the_fermi_level_percent": {"Ga 4p": 21, "Au 5d": 3, "Ga 4s": 2, "the rest": 73}, "states_at_the_fermi_level_per_eV_per_atom_of_its_element": {"Au 5d": 0.033, "Ga 4s": 0.046, "Ga 4p": 0.41}}, "ground_state": {"method": "r²SCAN", "program": "our DFT code", "energy_above_hull_meV_per_atom": 39, "magnetic_order": "none"}, "notes_on_the_results": {"notes": ["Within 1.5 eV of the Fermi level the density of states, per eV and atom and averaged over about 0.1 eV, is highest (0.35) at −1.20 eV. Within 1.5 eV of the Fermi level it is lowest (0.23) at +0.15 eV.", "The rest of the states lies in shells that aren't named, such as most elements' outer s, or in no orbital, as between the atoms. At the Fermi level it is so large that the named shells are a poor description. Most metals' empty p shells aren't projected on, so their neighbours' counts and shares take in part of that weight."]}, "run_times": {"this_property": ["Our DFT code, r²SCAN single point with density of states (16 atoms, 192 k-points, 990-point k-mesh for the density of states): 42 s on 16 vCPUs (AMD EPYC)."]}}